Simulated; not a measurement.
{"formula": "Ba3B2S6", "space_group": "C2/c", "property": "shifts of the vibrations at Γ with pressure", "method": {"name": "harmonic modes at Γ, from force constants by displacements in r²SCAN+rVV10, in cells with 2% less and more volume, with the shape and atoms relaxed", "program": "The DFT code, with our own scripts for the modes and their slopes", "known_error": "In our tests on 14 insulators without moments, half of 62 measured slopes, all under 10 cm⁻¹ per GPa, were met within 0.4, and nine in ten within 1.1."}, "notes": ["A Grüneisen parameter is −d ln ν/d ln V, and a slope is that times the frequency over the bulk modulus, both at zero pressure and 0 K.", "Under 50 cm⁻¹ neither a Grüneisen parameter nor a slope counts as a value, since a small error in the forces can change them much.", "In our tests, two codes' Grüneisen parameters differed by up to 0.15 for lines above 170 cm⁻¹, and mostly by up to 0.4 for those from 90 to 150, and none under 90 was compared. For a line near 90 cm⁻¹ that pressure softens fast, they were −5.9 and −4.4.", "Polar modes are taken at their transverse frequencies.", "The cell's angles change too, so the axes' changes needn't add up to the volume's.", "The remaining notes are on the crystal's structure and ground state.", "The gap in r²SCAN+rVV10 is typically 20 to 30% too narrow, by our tests."], "values": {"highest_mode_slope_cm-1_per_GPa": 6.2, "highest_mode_gruneisen_parameter": 0.26, "least_gruneisen_parameter_of_modes_from_50_cm-1": -0.3, "modes": [{"frequency_cm-1": 40, "symmetry": "Ag", "allowed_in": "Raman", "gruneisen_parameter": null, "slope_cm-1_per_GPa": null, "kinetic_energy_and_motion": "Ba 64%, S 32%"}, {"frequency_cm-1": 44, "symmetry": "Bg", "allowed_in": "Raman", "gruneisen_parameter": null, "slope_cm-1_per_GPa": null, "kinetic_energy_and_motion": "Ba 76%, S 21%"}, {"frequency_cm-1": 50, "symmetry": "Au", "allowed_in": "infrared", "gruneisen_parameter": null, "slope_cm-1_per_GPa": null, "kinetic_energy_and_motion": "Ba 70%, S 27%"}, {"frequency_cm-1": 55, "symmetry": "Bu", "allowed_in": "infrared", "gruneisen_parameter": 1.1, "slope_cm-1_per_GPa": 1.7, "kinetic_energy_and_motion": "Ba 81%, S 17%"}, {"frequency_cm-1": 60, "symmetry": "Bg", "allowed_in": "Raman", "gruneisen_parameter": 0.5, "slope_cm-1_per_GPa": 0.9, "kinetic_energy_and_motion": "Ba 82%, S 16%"}, {"frequency_cm-1": 61, "symmetry": "Ag", "allowed_in": "Raman", "gruneisen_parameter": -0.3, "slope_cm-1_per_GPa": -0.5, "kinetic_energy_and_motion": "Ba 78%, S 20%"}, {"frequency_cm-1": 64, "symmetry": "Bg", "allowed_in": "Raman", "gruneisen_parameter": -0.1, "slope_cm-1_per_GPa": -0.2, "kinetic_energy_and_motion": "Ba 83%, S 17%"}, {"frequency_cm-1": 68, "symmetry": "Ag", "allowed_in": "Raman", "gruneisen_parameter": 0.3, "slope_cm-1_per_GPa": 0.7, "kinetic_energy_and_motion": "Ba 81%, S 18%"}, {"frequency_cm-1": 69, "symmetry": "Bu", "allowed_in": "infrared", "gruneisen_parameter": 0.6, "slope_cm-1_per_GPa": 1.2, "kinetic_energy_and_motion": "Ba 89%"}, {"frequency_cm-1": 69, "symmetry": "Au", "allowed_in": "infrared", "gruneisen_parameter": 0.3, "slope_cm-1_per_GPa": 0.5, "kinetic_energy_and_motion": "Ba 80%, S 20%"}, {"frequency_cm-1": 80, "symmetry": "Au", "allowed_in": "infrared", "gruneisen_parameter": 2.2, "slope_cm-1_per_GPa": 4.8, "kinetic_energy_and_motion": "Ba 76%, S 22%"}, {"frequency_cm-1": 82, "symmetry": "Bg", "allowed_in": "Raman", "gruneisen_parameter": 1.8, "slope_cm-1_per_GPa": 4.0, "kinetic_energy_and_motion": "Ba 83%, S 16%"}, {"frequency_cm-1": 94, "symmetry": "Ag", "allowed_in": "Raman", "gruneisen_parameter": 1.1, "slope_cm-1_per_GPa": 2.8, "kinetic_energy_and_motion": "Ba 85%"}, {"frequency_cm-1": 95, "symmetry": "Bg", "allowed_in": "Raman", "gruneisen_parameter": 0.8, "slope_cm-1_per_GPa": 2.0, "kinetic_energy_and_motion": "Ba 84%, S 15%"}, {"frequency_cm-1": 104, "symmetry": "Bu", "allowed_in": "infrared", "gruneisen_parameter": 1.4, "slope_cm-1_per_GPa": 3.9, "kinetic_energy_and_motion": "Ba 95%"}, {"frequency_cm-1": 122, "symmetry": "Au", "allowed_in": "infrared", "gruneisen_parameter": 2.4, "slope_cm-1_per_GPa": 7.9, "kinetic_energy_and_motion": "S 71%, Ba 24%"}, {"frequency_cm-1": 123, "symmetry": "Ag", "allowed_in": "Raman", "gruneisen_parameter": 2.4, "slope_cm-1_per_GPa": 8.0, "kinetic_energy_and_motion": "S 66%, Ba 30%"}, {"frequency_cm-1": 125, "symmetry": "Bg", "allowed_in": "Raman", "gruneisen_parameter": 2.2, "slope_cm-1_per_GPa": 7.5, "kinetic_energy_and_motion": "S 77%; shifts BS₃ groups"}, {"frequency_cm-1": 126, "symmetry": "Bu", "allowed_in": "infrared", "gruneisen_parameter": 2.1, "slope_cm-1_per_GPa": 7.2, "kinetic_energy_and_motion": "S 65%, Ba 27%; shifts BS₃ groups"}, {"frequency_cm-1": 131, "symmetry": "Bu", "allowed_in": "infrared", "gruneisen_parameter": 1.4, "slope_cm-1_per_GPa": 5.2, "kinetic_energy_and_motion": "S 66%, Ba 27%; shifts BS₃ groups"}, {"frequency_cm-1": 134, "symmetry": "Ag", "allowed_in": "Raman", "gruneisen_parameter": 1.7, "slope_cm-1_per_GPa": 6.2, "kinetic_energy_and_motion": "S 76%, Ba 20%"}, {"frequency_cm-1": 134, "symmetry": "Au", "allowed_in": "infrared", "gruneisen_parameter": 1.7, "slope_cm-1_per_GPa": 6.1, "kinetic_energy_and_motion": "S 74%, Ba 21%"}, {"frequency_cm-1": 138, "symmetry": "Au", "allowed_in": "infrared", "gruneisen_parameter": 1.8, "slope_cm-1_per_GPa": 6.7, "kinetic_energy_and_motion": "S 73%, Ba 21%"}, {"frequency_cm-1": 140, "symmetry": "Bu", "allowed_in": "infrared", "gruneisen_parameter": 2.4, "slope_cm-1_per_GPa": 9.1, "kinetic_energy_and_motion": "S 88%; turns BS₃ groups"}, {"frequency_cm-1": 142, "symmetry": "Ag", "allowed_in": "Raman", "gruneisen_parameter": 1.8, "slope_cm-1_per_GPa": 7.1, "kinetic_energy_and_motion": "S 78%; shifts BS₃ groups"}, {"frequency_cm-1": 142, "symmetry": "Bg", "allowed_in": "Raman", "gruneisen_parameter": 1.6, "slope_cm-1_per_GPa": 6.2, "kinetic_energy_and_motion": "S 79%, Ba 16%"}, {"frequency_cm-1": 144, "symmetry": "Bg", "allowed_in": "Raman", "gruneisen_parameter": 1.9, "slope_cm-1_per_GPa": 7.7, "kinetic_energy_and_motion": "S 80%, Ba 18%; turns BS₃ groups"}, {"frequency_cm-1": 145, "symmetry": "Ag", "allowed_in": "Raman", "gruneisen_parameter": 2.2, "slope_cm-1_per_GPa": 8.8, "kinetic_energy_and_motion": "S 85%"}, {"frequency_cm-1": 147, "symmetry": "Au", "allowed_in": "infrared", "gruneisen_parameter": 1.9, "slope_cm-1_per_GPa": 7.4, "kinetic_energy_and_motion": "S 86%; turns BS₃ groups"}, {"frequency_cm-1": 148, "symmetry": "Bu", "allowed_in": "infrared", "gruneisen_parameter": 1.6, "slope_cm-1_per_GPa": 6.6, "kinetic_energy_and_motion": "S 78%, Ba 17%"}, {"frequency_cm-1": 153, "symmetry": "Bu", "allowed_in": "infrared", "gruneisen_parameter": 1.6, "slope_cm-1_per_GPa": 6.5, "kinetic_energy_and_motion": "S 81%, Ba 17%; turns BS₃ groups"}, {"frequency_cm-1": 154, "symmetry": "Bg", "allowed_in": "Raman", "gruneisen_parameter": 1.8, "slope_cm-1_per_GPa": 7.5, "kinetic_energy_and_motion": "S 83%; turns BS₃ groups"}, {"frequency_cm-1": 163, "symmetry": "Ag", "allowed_in": "Raman", "gruneisen_parameter": 1.6, "slope_cm-1_per_GPa": 6.9, "kinetic_energy_and_motion": "S 87%; turns BS₃ groups"}, {"frequency_cm-1": 168, "symmetry": "Bg", "allowed_in": "Raman", "gruneisen_parameter": 1.6, "slope_cm-1_per_GPa": 7.2, "kinetic_energy_and_motion": "S 73%, Ba 21%"}, {"frequency_cm-1": 169, "symmetry": "Au", "allowed_in": "infrared", "gruneisen_parameter": 1.1, "slope_cm-1_per_GPa": 4.9, "kinetic_energy_and_motion": "S 69%, Ba 22%; shifts BS₃ groups"}, {"frequency_cm-1": 173, "symmetry": "Ag", "allowed_in": "Raman", "gruneisen_parameter": 2.04, "slope_cm-1_per_GPa": 9.7, "kinetic_energy_and_motion": "S 90%; turns BS₃ groups"}, {"frequency_cm-1": 177, "symmetry": "Au", "allowed_in": "infrared", "gruneisen_parameter": 2.02, "slope_cm-1_per_GPa": 9.8, "kinetic_energy_and_motion": "S 93%; turns BS₃ groups"}, {"frequency_cm-1": 186, "symmetry": "Bg", "allowed_in": "Raman", "gruneisen_parameter": 1.69, "slope_cm-1_per_GPa": 8.6, "kinetic_energy_and_motion": "S 88%; turns BS₃ groups"}, {"frequency_cm-1": 187, "symmetry": "Bu", "allowed_in": "infrared", "gruneisen_parameter": 1.89, "slope_cm-1_per_GPa": 9.7, "kinetic_energy_and_motion": "S 95%; turns BS₃ groups"}, {"frequency_cm-1": 268, "symmetry": "Au", "allowed_in": "infrared", "gruneisen_parameter": 0.44, "slope_cm-1_per_GPa": 3.2, "kinetic_energy_and_motion": "S 96%; bends BS₃ groups"}, {"frequency_cm-1": 268, "symmetry": "Ag", "allowed_in": "Raman", "gruneisen_parameter": 0.39, "slope_cm-1_per_GPa": 2.8, "kinetic_energy_and_motion": "S 97%; bends BS₃ groups"}, {"frequency_cm-1": 275, "symmetry": "Bu", "allowed_in": "infrared", "gruneisen_parameter": 0.53, "slope_cm-1_per_GPa": 4.0, "kinetic_energy_and_motion": "S 96%; bends BS₃ groups"}, {"frequency_cm-1": 278, "symmetry": "Bg", "allowed_in": "Raman", "gruneisen_parameter": 0.54, "slope_cm-1_per_GPa": 4.1, "kinetic_energy_and_motion": "S 97%; bends BS₃ groups"}, {"frequency_cm-1": 301, "symmetry": "Bg", "allowed_in": "Raman", "gruneisen_parameter": 0.48, "slope_cm-1_per_GPa": 4.0, "kinetic_energy_and_motion": "S 95%; bends BS₃ groups"}, {"frequency_cm-1": 301, "symmetry": "Bu", "allowed_in": "infrared", "gruneisen_parameter": 0.49, "slope_cm-1_per_GPa": 4.0, "kinetic_energy_and_motion": "S 95%; bends BS₃ groups"}, {"frequency_cm-1": 304, "symmetry": "Ag", "allowed_in": "Raman", "gruneisen_parameter": 0.44, "slope_cm-1_per_GPa": 3.6, "kinetic_energy_and_motion": "S 96%; bends BS₃ groups"}, {"frequency_cm-1": 304, "symmetry": "Au", "allowed_in": "infrared", "gruneisen_parameter": 0.45, "slope_cm-1_per_GPa": 3.8, "kinetic_energy_and_motion": "S 96%; bends BS₃ groups"}, {"frequency_cm-1": 443, "symmetry": "Bu", "allowed_in": "infrared", "gruneisen_parameter": 0.24, "slope_cm-1_per_GPa": 2.9, "kinetic_energy_and_motion": "S 100%; stretches B–S symmetrically"}, {"frequency_cm-1": 443, "symmetry": "Au", "allowed_in": "infrared", "gruneisen_parameter": 0.25, "slope_cm-1_per_GPa": 3.0, "kinetic_energy_and_motion": "S 100%; stretches B–S symmetrically"}, {"frequency_cm-1": 444, "symmetry": "Ag", "allowed_in": "Raman", "gruneisen_parameter": 0.26, "slope_cm-1_per_GPa": 3.1, "kinetic_energy_and_motion": "S 100%; stretches B–S symmetrically"}, {"frequency_cm-1": 444, "symmetry": "Bg", "allowed_in": "Raman", "gruneisen_parameter": 0.25, "slope_cm-1_per_GPa": 3.1, "kinetic_energy_and_motion": "S 100%; stretches B–S symmetrically"}, {"frequency_cm-1": 469, "symmetry": "Bg", "allowed_in": "Raman", "gruneisen_parameter": -0.02, "slope_cm-1_per_GPa": -0.3, "kinetic_energy_and_motion": "B 89%; bends BS₃ groups"}, {"frequency_cm-1": 472, "symmetry": "Bu", "allowed_in": "infrared", "gruneisen_parameter": -0.01, "slope_cm-1_per_GPa": -0.1, "kinetic_energy_and_motion": "B 89%; bends BS₃ groups"}, {"frequency_cm-1": 472, "symmetry": "Ag", "allowed_in": "Raman", "gruneisen_parameter": -0.02, "slope_cm-1_per_GPa": -0.2, "kinetic_energy_and_motion": "B 88%; bends BS₃ groups"}, {"frequency_cm-1": 476, "symmetry": "Au", "allowed_in": "infrared", "gruneisen_parameter": 0.0, "slope_cm-1_per_GPa": 0.1, "kinetic_energy_and_motion": "B 88%; bends BS₃ groups"}, {"frequency_cm-1": 782, "symmetry": "Bu", "allowed_in": "infrared", "gruneisen_parameter": 0.22, "slope_cm-1_per_GPa": 4.7, "kinetic_energy_and_motion": "B 84%, S 16%; stretches B–S antisymmetrically"}, {"frequency_cm-1": 783, "symmetry": "Bg", "allowed_in": "Raman", "gruneisen_parameter": 0.22, "slope_cm-1_per_GPa": 4.7, "kinetic_energy_and_motion": "B 84%, S 16%; stretches B–S antisymmetrically"}, {"frequency_cm-1": 784, "symmetry": "Ag", "allowed_in": "Raman", "gruneisen_parameter": 0.22, "slope_cm-1_per_GPa": 4.7, "kinetic_energy_and_motion": "B 84%, S 16%; stretches B–S antisymmetrically"}, {"frequency_cm-1": 788, "symmetry": "Au", "allowed_in": "infrared", "gruneisen_parameter": 0.23, "slope_cm-1_per_GPa": 4.8, "kinetic_energy_and_motion": "B 84%, S 16%; stretches B–S antisymmetrically"}, {"frequency_cm-1": 846, "symmetry": "Bu", "allowed_in": "infrared", "gruneisen_parameter": 0.27, "slope_cm-1_per_GPa": 6.2, "kinetic_energy_and_motion": "B 86%; stretches B–S antisymmetrically"}, {"frequency_cm-1": 849, "symmetry": "Ag", "allowed_in": "Raman", "gruneisen_parameter": 0.26, "slope_cm-1_per_GPa": 6.1, "kinetic_energy_and_motion": "B 85%; stretches B–S antisymmetrically"}, {"frequency_cm-1": 850, "symmetry": "Au", "allowed_in": "infrared", "gruneisen_parameter": 0.27, "slope_cm-1_per_GPa": 6.2, "kinetic_energy_and_motion": "B 85%; stretches B–S antisymmetrically"}, {"frequency_cm-1": 862, "symmetry": "Bg", "allowed_in": "Raman", "gruneisen_parameter": 0.26, "slope_cm-1_per_GPa": 6.2, "kinetic_energy_and_motion": "B 85%, S 15%; stretches B–S antisymmetrically"}], "bulk_modulus_GPa": 37, "percent_change_of_axes_for_1_percent_of_volume": {"a": 0.33, "b": 0.3, "c": 0.37}}, "structure": {"cell": {"a": 10.738, "b": 6.823, "c": 16.043, "beta": 100.79}, "sites": [["Ba", "4e", 0, 0.0179, 0.25], ["Ba", "8f", 0.1631, 0.4867, 0.5872], ["B", "8f", 0.1382, 0.3989, 0.8652], ["S", "8f", 0.0774, 0.2087, 0.9286], ["S", "8f", 0.1117, 0.3451, 0.3909], ["S", "8f", 0.2192, 0.316, 0.7818]], "relaxed_in": "r²SCAN+rVV10", "starting_structure": "a guess, made by putting other elements into another crystal's structure, and relaxing or resizing it with learned potentials"}, "ground_state": {"method": "r²SCAN+rVV10", "program": "dft", "energy_above_hull_meV_per_atom": 11, "magnetic_order": "none"}, "notes_on_the_results": {"notes": ["A separate calculation of its harmonic spectrum, by frozen waves, found no imaginary mode at its own wavevectors."]}, "run_times": {"this_property": ["r²SCAN+rVV10 relaxation in a fixed cell, 9 runs (22 atoms, 72 k-points): from 17 s (2 steps) to 35 s (4 steps) on 16 vCPUs (AMD EPYC), summing to 3.9 min.", "r²SCAN+rVV10 finite-difference Γ-point phonons with their ground state, 3 runs (22 atoms, 30 k-points): 4.5 to 5.7 min each on 16 vCPUs (Intel Xeon), summing to 16 min.", "Together these used 5.2 vCPU-hours."]}}